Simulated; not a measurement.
{"formula": "GaAl2P3", "space_group": "Cc", "property": "point defect", "of": {"defect": "C on P's site", "site": ["P", "4a", 0.3752, 0.2503, 0.6251]}, "method": {"name": "r²SCAN supercell at one k-point, searched from several starting structures in PBEsol, corrected for its size, and set against HSE06's band edges", "program": "VASP 6.6.1, with our DFT code for the band edges and the permittivity, and pydefect 0.10.1 for the correction", "known_error": "Twenty-four acceptors' levels were 0.26 eV from measured ones on average, and mostly too deep; formation energies were 0.5 eV off for Schottky and Frenkel pairs, nearly all in halides, and a like calculation of neutral oxygen vacancies was 0.8 eV off."}, "notes": ["Charges from +1 to −1 were calculated, in a supercell of 48 atoms whose images lie 10.2 Å apart. There, at one mean-value k-point, away from Γ, VASP relaxed twelve defect structures with PBEsol, and then, with r²SCAN, the best at each charge that the defect held. A relaxation stops, often at its first step in the second functional, once it is predicted to gain under 4 meV more in the first or 8 meV in the second, and that gain is counted. One that runs out of steps may have up to 50 meV left. The size correction (after Kumagai and Oba) uses a static permittivity of 10.1. Of three sites it is on the one that is lowest at a charge of −1, by 0.01 and 0.16 eV in PBEsol. Its other charges were started only there, and on another site its levels may differ.", "Only the nearest neighbours are listed, so longer bonds may be left out.", "The remaining notes are on the crystal's structure and ground state.", "The gap in r²SCAN is typically 20 to 30% too narrow, by our tests."], "caution": "Some of these results are doubtful; see the notes after them.", "structure": {"cell": {"a": 6.702, "b": 11.606, "c": 6.701, "beta": 109.48}, "sites": [["Ga", "4a", 0, 0.083, 0], ["Al", "4a", 0.0002, 0.2499, 0.5001], ["Al", "4a", 0.4996, 0.0834, 0.5], ["P", "4a", 0.3749, 0.4168, 0.1252], ["P", "4a", 0.3752, 0.2503, 0.6251], ["P", "4a", 0.3749, 0.0834, 0.125]], "relaxed_in": "r²SCAN", "starting_structure": "a calculated one from the Alexandria database"}, "values": {"host_band_gap_eV": 2.29, "stable_charges": [0, -1], "transition_levels": [{"charges": "0/-1", "above_valence_band_eV": 0.08, "below_conduction_band_eV": 2.21, "kind": "shallow acceptor"}], "formation_energy_with_fermi_level_at_valence_band_top_eV": {"0": 2.23, "-1": 2.31}, "formation_energy_with_fermi_level_in_mid_gap_eV": 1.17, "growth_for_these_energies": {"favours_the_defect": "most", "chemical_potentials_from_elements_at_0_K_eV": {"C": 0.0, "P": -1.05}, "in_equilibrium_with": ["elemental C", "elemental Ga", "solid GaP from the Materials Project"]}}, "ground_state": {"method": "r²SCAN", "program": "our DFT code", "energy_above_hull_meV_per_atom": 3, "magnetic_order": "none"}, "notes_on_the_results": {"notes": ["Aligned by the mean electrostatic potential, HSE06's valence-band top lies 0.30 eV below r²SCAN's, and its conduction-band bottom 0.07 eV above r²SCAN's, whose gap is 1.92 eV with the supercell's settings. Unless it is said below, a deep level stays put while those edges move, so its depth changes by that edge's shift.", "The level (0/−1) is shallow: no deeper state of its hole was found by a search that began in PBEsol, and a hydrogen-like model with a calculated band mass of 0.6 free-electron masses binds it by roughly 0.08 eV.", "At a charge of −1, it has 3 Al at 2.01 Å and 1 Ga at 2.05 Å, where P had 1 Ga at 2.37 Å and 3 Al at 2.37 Å.", "These energies put the crystal 3 meV per atom above its competing phases of other formulas, which is within the functional's error, so it is taken as level with them, which narrows the chemical potentials' range or fixes them.", "With the Fermi level at the valence-band top, the formation energy is 3.49 eV at a charge of +1. By these runs that charge is never stable, and in a larger cell the defect may not keep it."]}, "run_times": {"this_property": ["Our DFT code, r²SCAN single point (12 atoms, 36 k-points): 8 s on 4 vCPUs (AMD EPYC).", "Our DFT code, HSE06 single point with band energies (12 atoms, 36 k-points, bands at 2 k-points): 63 s on 16 vCPUs (AMD EPYC).", "Our DFT code, r²SCAN single point with band energies (12 atoms, 84 k-points, bands at 4 k-points): 11 s on 4 vCPUs (AMD EPYC).", "Our DFT code, r²SCAN DFPT Γ-point phonons, permittivity and Born charges with their ground state (12 atoms, 4×4×4 k-mesh, 6×6×6 k-mesh for the density and further k-points of its own for the field's response): 83 s on 16 vCPUs (AMD EPYC).", "pydefect, finite-size charge corrections, 11 runs: 2 to 3 s each on 4 vCPUs, summing to 23 s.", "Its runs, timed or not, include those on the perfect crystal, and any on an element, but not those behind its hull of competing phases."]}}